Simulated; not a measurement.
{"formula": "Cs4Au6S5", "space_group": "P31m", "property": "Pockels effect", "method": {"name": "r²SCAN perturbation theory for χ⁽²⁾, the Raman tensors and the Born charges, and r²SCAN+rVV10 finite displacements for the vibrations at Γ, in a clamped cell at 0 K and at low optical frequency", "program": "The DFT code, with our own scripts for combining those by Veithen, Gonze and Ghosez's formula", "known_error": "In our tests on ten bulk crystals with gaps over 1.5 eV in r²SCAN, a main entry was typically 16% from the measured one and 0.6 to 1.3 times it, but three or four times off against films of AlN and GaN, and other entries were rougher."}, "notes": ["r is in Voigt's notation, with x along a and z along c. Symmetry gives the entries that aren't listed, and all change sign in the inverted crystal.", "Each largest value is over all polarisations of the light and directions of the field. The field's sense, which isn't given, is the one that makes r positive, and its parts' signs follow that.", "A field E changes the refractive index n by −n³rE/2.", "The values leave out spin–orbit coupling.", "The remaining notes are on the crystal's structure and ground state.", "The gap in r²SCAN+rVV10 is typically 20 to 30% too narrow, by our tests.", "With spin–orbit coupling a gap in r²SCAN+rVV10 is usually too narrow, so it needn't be nearer the real one than the gap without."], "structure": {"cell": {"a": 10.245, "c": 5.195}, "sites": [["Cs", "1a", 0, 0, 0], ["Cs", "3c", 0.3987, 0, 0.2852], ["Au", "6d", 0.1703, 0.7166, 0.7622], ["S", "2b", "1/3", "2/3", 0.9953], ["S", "3c", 0.7509, 0, 0.5215]], "relaxed_in": "r²SCAN+rVV10", "starting_structure": "a measured one from the Crystallography Open Database"}, "values": {"largest_r_pm_per_V": 2.94, "largest_n3r_pm_per_V": 21.4, "largest_n3r_over_the_permittivity_along_the_field_pm_per_V": 3.8, "of_the_largest_r": {"light_polarised": "along c", "field": "along c", "electrons_part_pm_per_V": 2.28, "ions_part_pm_per_V": 0.66, "clamped_permittivity_along_the_field": 5.62, "vibrations_that_give_most": [{"frequency_cm-1": 133, "part_pm_per_V": 1.16, "kinetic_energy": "80% on S and 15% on Au"}, {"frequency_cm-1": 68, "part_pm_per_V": -0.61, "kinetic_energy": "73% on Cs and 25% on Au"}, {"frequency_cm-1": 353, "part_pm_per_V": 0.32, "kinetic_energy": "89% on S and 11% on Au"}]}, "r_pm_per_V": {"r33": -2.94, "r13": 0.49, "r11": 0.12, "r51": -0.11}, "electrons_parts_pm_per_V": {"r33": -2.28, "r13": 0.39, "r11": 0.1, "r51": 0.49}, "ions_parts_pm_per_V": {"r33": -0.66, "r13": 0.1, "r11": 0.02, "r51": -0.6}, "refractive_indices_for_light_polarised": {"across c": 2.172, "along c": 1.936}}, "ground_state": {"method": "r²SCAN+rVV10", "program": "dft", "energy_above_hull_meV_per_atom": 0, "magnetic_order": "none"}, "notes_on_the_results": {"notes": ["The electrons' response keeps r²SCAN's own gap, which is about 2.6 eV on its k-mesh, though a mesh can miss the band edges. The cell is clamped, as above its acoustic resonances, so the part that a piezoelectric strain adds is left out.", "The product n³r is largest for about the same light and field as r.", "The ratio of n³r to the clamped permittivity along the field is largest for about the same light and field as r."]}, "run_times": {"this_property": ["r²SCAN DFPT Raman tensors and χ⁽²⁾ with their ground state (15 atoms, 45 k-points, further k-points of its own for the field's response): 5.1 min on 16 vCPUs (Intel Xeon).", "r²SCAN+rVV10 finite-difference Γ-point phonons with their ground state (15 atoms, 54 k-points): 96 s on 16 vCPUs (AMD EPYC).", "r²SCAN DFPT permittivity and Born charges with their ground state (15 atoms, 54 k-points, further k-points of its own for the field's response): 42 s on 16 vCPUs (AMD EPYC).", "Together these used 2.0 vCPU-hours."]}}